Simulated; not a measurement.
{"formula": "CrNi14Ir", "space_group": "Amm2", "property": "electric field gradients and quadrupole couplings", "method": {"name": "r²SCAN", "program": "our DFT code", "known_error": "These runs use our DFT code's usual PAW data, as the ground state did."}, "notes": ["The gradients are for atoms at rest. Vzz is the tensor's principal value of largest size. A coupling is the size of eQVzz/h, for the isotope's tabulated quadrupole moment Q (Stone, IAEA, INDC(NDS)-0833, 2021). A site's number counts its element's sites in the structure's order.", "Spin–orbit coupling is left out, which can move the gradients at and beside Ir. In our tests it moved some heavy elements' by next to nothing, and Bi's in Bi₂Se₃ by over half.", "The gradients are those of the magnetic state, whose order, uneven filling of the orbitals or slight distortion can give a site a gradient or an asymmetry that the structure's symmetry forbids. Where it makes a site's atoms differ, the largest is given. An NQR line leaves out the hyperfine field of that order, which would split it.", "The remaining notes are on the crystal's structure and ground state.", "r²SCAN puts the magnetic metals Cr, Fe and Co too low in energy beside many of their compounds, so one that has been made can seem unstable, most of all where that element is among its competing phases.", "r²SCAN can give a metal moments that are too large, or that the real one lacks, and can choose the wrong order."], "caution": "Some of these results are doubtful; see the notes after them.", "structure": {"cell": {"a": 8.169, "b": 4.963, "c": 8.666}, "sites": [["Cr", "2a", 0, 0, 0], ["Ni", "2b", 0.5, 0, 0.1651], ["Ni", "2b", 0.5, 0, 0.6648], ["Ni", "4c", 0.254, 0, 0.8311], ["Ni", "4c", 0.253, 0, 0.3296], ["Ni", "4d", 0, 0.251, 0.248], ["Ni", "4e", 0.5, 0.2514, 0.9141], ["Ni", "8f", 0.2555, 0.2479, 0.0813], ["Ir", "2a", 0, 0, 0.4974]], "relaxed_in": "r²SCAN", "starting_structure": "a calculated one from the Alexandria database"}, "values": {"sites": {"Cr": {"Vzz_1e21_V_per_m2": 1.82, "asymmetry": 0.93, "isotope": "53Cr", "quadrupole_coupling_size_MHz": 6.6, "highest_NQR_line_MHz": 3.75}, "Ni1": {"Vzz_1e21_V_per_m2": -2.02, "asymmetry": 0.32, "isotope": "61Ni", "quadrupole_coupling_size_MHz": 7.92, "highest_NQR_line_MHz": 4.03}, "Ni2": {"Vzz_1e21_V_per_m2": 2.28, "asymmetry": 0.14, "isotope": "61Ni", "quadrupole_coupling_size_MHz": 8.94, "highest_NQR_line_MHz": 4.48}, "Ni3": {"Vzz_1e21_V_per_m2": 2.84, "asymmetry": 0.58, "isotope": "61Ni", "quadrupole_coupling_size_MHz": 11.1, "highest_NQR_line_MHz": 5.86}, "Ni4": {"Vzz_1e21_V_per_m2": -2.13, "asymmetry": 0.35, "isotope": "61Ni", "quadrupole_coupling_size_MHz": 8.36, "highest_NQR_line_MHz": 4.26}, "Ni5": {"Vzz_1e21_V_per_m2": 1.36, "asymmetry": 0.37, "isotope": "61Ni", "quadrupole_coupling_size_MHz": 5.34, "highest_NQR_line_MHz": 2.73}, "Ni6": {"Vzz_1e21_V_per_m2": -0.35, "asymmetry": 0.82, "isotope": "61Ni", "quadrupole_coupling_size_MHz": 1.37, "highest_NQR_line_MHz": 0.76}, "Ni7": {"Vzz_1e21_V_per_m2": -1.98, "asymmetry": 0.78, "isotope": "61Ni", "quadrupole_coupling_size_MHz": 7.74, "highest_NQR_line_MHz": 4.25}, "Ir": {"Vzz_1e21_V_per_m2": 10.8, "asymmetry": 0.18, "Vzz_axis": "along b (towards a neighbouring Cr)", "isotope": "191Ir", "quadrupole_coupling_size_MHz": 213, "highest_NQR_line_MHz": 107}}}, "ground_state": {"method": "r²SCAN", "program": "our DFT code", "energy_above_hull_meV_per_atom": 57, "magnetic_order": "ferromagnetic", "kind_of_order_is_decided_in_this_method": false}, "notes_on_the_results": {"notes": ["By Löwdin's projections in our DFT code, Ir's d orbitals hold 8.07 electrons, and dxy + dx²−y² − (dxz + dyz)/2 − dz² is +0.06, with z along the axis of Vzz. These counts move charge from anions to cations, so they compare only between sites with like neighbours, and to about 0.03 electron. A positive imbalance makes Vzz more positive, but uneven p orbitals, which aren't counted, often outweigh it.", "The gradient at Ir is less sure than the known error says.", "The gradient at Ni1, Ni2, Ni3, Ni4, Ni5, Ni6 and Ni7 is less sure than the known error says. In our repeats of gradients over 0.3 × 10²¹ V/m² that passed our other checks, our DFT code's and VASP's sizes differed by over a quarter at 17 of 48 sites of Ni, against 4% of the sites of most other elements.", "At Cr, Ni1, Ni2, Ni3, Ni4, Ni5, Ni6 and Ni7, a coarser mesh of k-points may change the gradient by up to a quarter, or by 0.04 × 10²¹ V/m² where it is small.", "Where the asymmetry is near 1, Vzz's sign and axis say little.", "The remaining notes are on the crystal's structure and ground state.", "The magnetic order is undecided, since the lowest states are too close to rank with confidence."]}, "run_times": {"this_property": ["Our DFT code, r²SCAN single point with electric field gradients (16 atoms, 1,024 k-points, spin-polarised): 7.7 min on 16 vCPUs (Intel Xeon).", "Our DFT code, r²SCAN single point with electric field gradients on a coarser k-mesh as a check (16 atoms, 480 k-points, spin-polarised): 3.3 min on 16 vCPUs (Intel Xeon).", "Our DFT code, r²SCAN single point (16 atoms, 1,296 k-points, spin-polarised): 8.4 min on 16 vCPUs (Intel Xeon).", "Together these used 5.2 vCPU-hours."]}}